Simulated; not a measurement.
{"formula": "Hf2PdAl8", "space_group": "P4/mmm", "property": "orbital make-up of the electronic states", "method": {"name": "r²SCAN, with Löwdin's projections of the states", "program": "our DFT code", "known_error": "In our tests on 61 crystals, our DFT code and VASP agreed within 0.05 eV on a centre and 1 point on a share nine times in ten, but another choice of orbitals often changes a share by 10 to 60% of itself, and typically moves a centre by 0.1 eV, or by 0.3 for an early metal's d and 0.7 for a metal's p."}, "notes": ["Our DFT code projects the states on free atoms' orbitals, made orthogonal by Löwdin's method, and our own script averages over energy, so counts and shares are approximate.", "A shell's centre is the mean energy of the middle 80% of its filled states, over all its element's atoms, and its marks are the means around their 10% and 90% points. Its count includes its share of the bonds, so a formally empty shell has one too.", "Energies are from the Fermi level, and states are counted down to −12 eV, or −17 for Hf 5d and Al 3p. A shell may have gaps between its marks, so its centre is a mean and needn't be a level. Weight in a distant band can pull a mark far out, and the centre too.", "Densities of states are of both spins, and are converged to about 5%, except beside narrow peaks and in dips. Those at the Fermi level are averaged over about 0.1 eV, so beside a steep edge they take in its tail.", "The rest of the states lies in shells that aren't named, such as most elements' outer s, or in no orbital, as between the atoms. Most metals' empty p shells aren't projected on, so their neighbours' counts and shares take in part of that weight.", "These states are calculated without spin–orbit coupling, which would split Hf 5d."], "values": {"filled_shells": {"Hf 5d": {"electrons_per_atom": 3.5, "centre_eV": -2.95, "lower_mark_eV": -6.3, "upper_mark_eV": -0.7}, "Pd 4d": {"electrons_per_atom": 9.3, "centre_eV": -5.26, "lower_mark_eV": -6.6, "upper_mark_eV": -3.4}, "Al 3p": {"electrons_per_atom": 2.1, "centre_eV": -4.18, "lower_mark_eV": -8.2, "upper_mark_eV": -1.2}}, "states_at_the_fermi_level_per_eV_per_atom": 0.36, "mean_states_per_eV_per_atom_in_ranges_from_the_fermi_level": {"−1.5 to 0 eV": 0.27, "−0.3 to 0 eV": 0.29, "0 to 0.3 eV": 0.44, "0 to 1.5 eV": 0.49}, "shares_at_the_fermi_level_percent": {"Al 3p": 42, "Hf 5d": 34, "Pd 4d": 3, "the rest": 21}, "states_at_the_fermi_level_per_eV_per_atom_of_its_element": {"Hf 5d": 0.66, "Pd 4d": 0.12, "Al 3p": 0.2}}, "structure": {"cell": {"a": 4.139, "c": 10.842}, "sites": [["Hf", "2g", 0, 0, 0.3183], ["Pd", "1a", 0, 0, 0], ["Al", "2e", 0, 0.5, 0.5], ["Al", "2h", 0.5, 0.5, 0.311], ["Al", "4i", 0, 0.5, 0.132]], "relaxed_in": "r²SCAN", "starting_structure": "a calculated one from the Alexandria database"}, "ground_state": {"method": "r²SCAN", "program": "our DFT code", "energy_above_hull_meV_per_atom": 44, "magnetic_order": "none"}, "notes_on_the_results": {"notes": ["Within 1.5 eV of the Fermi level the density of states, per eV and atom and averaged over about 0.1 eV, is highest (0.59) at +1.20 eV. Within 1.5 eV of the Fermi level it is lowest (0.24) at −1.35 eV."]}, "run_times": {"this_property": ["Our DFT code, r²SCAN single point with density of states (11 atoms, 324 k-points, 1,536-point k-mesh for the density of states): 16 s on 16 vCPUs (AMD EPYC)."]}}